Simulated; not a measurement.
{"series": "On β-ZrF₄(100) with one added ZrF₄ unit, one Zr atom takes 4 of an anionic ligand in exchange for the surface's halide", "what_changes": "the ligand", "about": "These values are gathered from the members' own records, and the series may have further members that aren't given here. A pair of members is compared in the methods that have both. The methods disagree on it if two put it in opposite orders, each by more than any stated margin, and it's otherwise too close to tell if one is within that margin. Signs are counted likewise. A percentage is null where the mean size is within the margin. Agreement between methods doesn't show that they're right.", "quantities": [{"quantity": "the energy to take up the last ligand from its acid, in eV", "methods_and_checks": ["A model of a step in thermal atomic layer etching. Materials and reagents are varied systematically, so this pair needn't be a known or workable etch. Each value is the energy of its equation's right side less the left, so a large positive one is a very unfavourable step. What isn't in square brackets is a gas. Each gas is the one written molecule, though some would condense or form dimers, as those of Al and Ga do strongly. Plane-wave PAW DFT, with no zero-point terms. Learned potentials proposed the structures, r²SCAN+rVV10 converged them, and any other method is a single point on those. RPBE has no dispersion term, so can put a state that dispersion binds, as it does a large adsorbed molecule, far too high. This sort missed our check against the temperatures at which chlorosilanes and TiCl₄ begin to etch fluoride powders, which tests only an order. Over 17 cases, the energy of an atom's whole removal from one flat face in r²SCAN+rVV10 put 28 of 38 like pairs (74%) in the measured order, where the mark was 75% and chance gives 50%. Those cases rest on seven slabs, and no other ligand or sort of surface was tested. With two or more ligands on the atom, one search alone can miss a far lower form. "], "members": [{"member": "Br", "note": "[Zr with 3 Br] + HBr → [Zr with 4 Br] + HF. It starts from a rebuilt surface, 0.06 eV below the prepared one in r²SCAN+rVV10, in which the Zr atom has 6 F as neighbours. HSE06-D3(BJ), rev-vdW-DF2 and above all RPBE put the prepared surface below the rebuilt one, which shifts their values wherever only one side is rebuilt. With 4 Br, 1 of the surface's own F has gone to a new site, and that state's energy includes this, on which the methods can differ much. By a learned potential, the surface with 4 Br on its Zr atom and 4 F fewer is metastable by about 0.3 eV.", "r²SCAN+rVV10": 0.4, "HSE06-D3(BJ)": 0.26, "rev-vdW-DF2": 0.37, "ωB97M-V": 0.39}, {"member": "CF₃COO", "note": "[Zr with 3 CF₃COO] + CF₃COOH → [Zr with 4 CF₃COO] + HF. It starts from a rebuilt surface, 0.06 eV below the prepared one in r²SCAN+rVV10, in which the Zr atom has 6 F as neighbours. HSE06-D3(BJ), rev-vdW-DF2 and above all RPBE put the prepared surface below the rebuilt one, which shifts their values wherever only one side is rebuilt.", "r²SCAN+rVV10": 0.16, "HSE06-D3(BJ)": 0.27, "rev-vdW-DF2": 0.27, "RPBE": 0.74, "ωB97M-V": 0.16}, {"member": "CH₃", "note": "[Zr with 3 CH₃] + CH₄ → [Zr with 4 CH₃] + HF. It starts from a rebuilt surface, 0.06 eV below the prepared one in r²SCAN+rVV10, in which the Zr atom has 6 F as neighbours. HSE06-D3(BJ), rev-vdW-DF2 and above all RPBE put the prepared surface below the rebuilt one, which shifts their values wherever only one side is rebuilt. With 3 CH₃, a form with a ligand on a neighbouring atom may lie lower. With 4 CH₃, a form with a ligand on a neighbouring atom may lie lower. With 4 CH₃, the Zr atom has moved 2.1 Å from its place in the rebuilt surface.", "r²SCAN+rVV10": 2.78, "HSE06-D3(BJ)": 2.78, "rev-vdW-DF2": 2.84, "ωB97M-V": 2.8}, {"member": "CH₃COO", "note": "[Zr with 3 CH₃COO] + CH₃COOH → [Zr with 4 CH₃COO] + HF. It starts from a rebuilt surface, 0.06 eV below the prepared one in r²SCAN+rVV10, in which the Zr atom has 6 F as neighbours. HSE06-D3(BJ), rev-vdW-DF2 and above all RPBE put the prepared surface below the rebuilt one, which shifts their values wherever only one side is rebuilt. Its own record lists a doubt.", "r²SCAN+rVV10": 0.04, "HSE06-D3(BJ)": 0.19, "rev-vdW-DF2": 0.18, "RPBE": 0.8, "ωB97M-V": 0.05}, {"member": "Cl", "note": "[Zr with 3 Cl] + HCl → [Zr with 4 Cl] + HF. It starts from a rebuilt surface, 0.06 eV below the prepared one in r²SCAN+rVV10, in which the Zr atom has 6 F as neighbours. HSE06-D3(BJ), rev-vdW-DF2 and above all RPBE put the prepared surface below the rebuilt one, which shifts their values wherever only one side is rebuilt. With 4 Cl, the Zr atom has moved 2.0 Å from its place in the rebuilt surface. With 4 Cl, a ligand is mainly bonded to a neighbouring Zr atom.", "r²SCAN+rVV10": 0.42, "rev-vdW-DF2": 0.36}, {"member": "C₂H₅", "note": "[Zr with 3 C₂H₅] + C₂H₆ → [Zr with 4 C₂H₅] + HF. It starts from a rebuilt surface, 0.06 eV below the prepared one in r²SCAN+rVV10, in which the Zr atom has 6 F as neighbours. HSE06-D3(BJ), rev-vdW-DF2 and above all RPBE put the prepared surface below the rebuilt one, which shifts their values wherever only one side is rebuilt. With 3 C₂H₅, a form with a ligand on a neighbouring atom may lie lower. With 3 C₂H₅, a ligand is mainly bonded to a neighbouring Zr atom. With 4 C₂H₅, a form with a ligand on a neighbouring atom may lie lower. With 4 C₂H₅, the Zr atom has moved 2.1 Å from its place in the rebuilt surface.", "r²SCAN+rVV10": 3.2, "HSE06-D3(BJ)": 3.06, "rev-vdW-DF2": 3.07, "RPBE": 3.28, "ωB97M-V": 3.2}, {"member": "H", "note": "[Zr with 3 H] + H₂ → [Zr with 4 H] + HF. It starts from a rebuilt surface, 0.06 eV below the prepared one in r²SCAN+rVV10, in which the Zr atom has 6 F as neighbours. HSE06-D3(BJ), rev-vdW-DF2 and above all RPBE put the prepared surface below the rebuilt one, which shifts their values wherever only one side is rebuilt. With 3 H, a form with a ligand on a neighbouring atom may lie lower. With 3 H, 1 H lies under the surface, and no way there was calculated. So that state's energy isn't that of binding on top. With 3 H, the Zr atom has moved 2.8 Å from its place in the rebuilt surface. With 4 H, a form with a ligand on a neighbouring atom may lie lower. With 4 H, 1 H lies under the surface, and no way there was calculated. So that state's energy isn't that of binding on top. With 4 H, the Zr atom has moved 2.8 Å from its place in the rebuilt surface.", "r²SCAN+rVV10": 1.92, "rev-vdW-DF2": 1.77, "RPBE": 1.49, "ωB97M-V": 1.85}, {"member": "HCOO", "note": "[Zr with 3 HCOO] + HCOOH → [Zr with 4 HCOO] + HF. It starts from a rebuilt surface, 0.06 eV below the prepared one in r²SCAN+rVV10, in which the Zr atom has 6 F as neighbours. HSE06-D3(BJ), rev-vdW-DF2 and above all RPBE put the prepared surface below the rebuilt one, which shifts their values wherever only one side is rebuilt.", "r²SCAN+rVV10": 0.12, "HSE06-D3(BJ)": 0.15, "rev-vdW-DF2": 0.16, "RPBE": 0.64, "ωB97M-V": 0.1}, {"member": "I", "note": "[Zr with 3 I] + HI → [Zr with 4 I] + HF. It starts from a rebuilt surface, 0.06 eV below the prepared one in r²SCAN+rVV10, in which the Zr atom has 6 F as neighbours. HSE06-D3(BJ), rev-vdW-DF2 and above all RPBE put the prepared surface below the rebuilt one, which shifts their values wherever only one side is rebuilt. With 3 I, a form with a ligand on a neighbouring atom may lie lower. With 3 I, 1 of the surface's own F has gone to a new site, and that state's energy includes this, on which the methods can differ much. With 4 I, a form with a ligand on a neighbouring atom may lie lower. With 4 I, the Zr atom has moved 3.7 Å from its place in the rebuilt surface, and is already partly removed.", "r²SCAN+rVV10": 0.64, "HSE06-D3(BJ)": 0.33, "rev-vdW-DF2": 0.52, "RPBE": 0.17}, {"member": "NH₂", "note": "[Zr with 3 NH₂] + NH₃ → [Zr with 4 NH₂] + HF. It starts from a rebuilt surface, 0.06 eV below the prepared one in r²SCAN+rVV10, in which the Zr atom has 6 F as neighbours. HSE06-D3(BJ), rev-vdW-DF2 and above all RPBE put the prepared surface below the rebuilt one, which shifts their values wherever only one side is rebuilt. With 3 NH₂, the Zr atom has moved 2.9 Å from its place in the rebuilt surface. With 4 NH₂, the Zr atom has moved 2.9 Å from its place in the rebuilt surface. By a learned potential, the surface with 3 NH₂ on its Zr atom and 3 F fewer is metastable by about 1.2 eV.", "r²SCAN+rVV10": 0.77, "HSE06-D3(BJ)": 0.62, "rev-vdW-DF2": 0.71, "ωB97M-V": 0.71}, {"member": "NMe₂", "note": "[Zr with 3 NMe₂] + HNMe₂ → [Zr with 4 NMe₂] + HF. It starts from a rebuilt surface, 0.06 eV below the prepared one in r²SCAN+rVV10, in which the Zr atom has 6 F as neighbours. HSE06-D3(BJ), rev-vdW-DF2 and above all RPBE put the prepared surface below the rebuilt one, which shifts their values wherever only one side is rebuilt. With 3 NMe₂, the Zr atom has moved 2.3 Å from its place in the rebuilt surface, and is already partly removed. With 4 NMe₂, the Zr atom has moved 2.8 Å from its place in the rebuilt surface, and is already partly removed. NMe₂ is dimethylamide.", "r²SCAN+rVV10": 1.46, "rev-vdW-DF2": 1.41, "RPBE": 1.97}, {"member": "OCH₃", "note": "[Zr with 3 OCH₃] + CH₃OH → [Zr with 4 OCH₃] + HF. It starts from a rebuilt surface, 0.06 eV below the prepared one in r²SCAN+rVV10, in which the Zr atom has 6 F as neighbours. HSE06-D3(BJ), rev-vdW-DF2 and above all RPBE put the prepared surface below the rebuilt one, which shifts their values wherever only one side is rebuilt. With 3 OCH₃, the Zr atom has moved 2.9 Å from its place in the rebuilt surface. With 4 OCH₃, the Zr atom has moved 2.9 Å from its place in the rebuilt surface.", "r²SCAN+rVV10": 0.29, "HSE06-D3(BJ)": 0.23, "rev-vdW-DF2": 0.27, "RPBE": 0.48, "ωB97M-V": 0.26}, {"member": "OH", "note": "[Zr with 3 OH] + H₂O → [Zr with 4 OH] + HF. It starts from a rebuilt surface, 0.06 eV below the prepared one in r²SCAN+rVV10, in which the Zr atom has 6 F as neighbours. HSE06-D3(BJ), rev-vdW-DF2 and above all RPBE put the prepared surface below the rebuilt one, which shifts their values wherever only one side is rebuilt. With 3 OH, 1 of the surface's own F has gone to a new site, and that state's energy includes this, on which the methods can differ much. With 4 OH, 1 of the surface's own F has gone to a new site, and that state's energy includes this, on which the methods can differ much.", "r²SCAN+rVV10": 0.34, "HSE06-D3(BJ)": 0.31, "rev-vdW-DF2": 0.33, "RPBE": 0.48}, {"member": "OiPr", "note": "[Zr with 3 OiPr] + iPrOH → [Zr with 4 OiPr] + HF. It starts from a rebuilt surface, 0.06 eV below the prepared one in r²SCAN+rVV10, in which the Zr atom has 6 F as neighbours. HSE06-D3(BJ), rev-vdW-DF2 and above all RPBE put the prepared surface below the rebuilt one, which shifts their values wherever only one side is rebuilt. With 3 OiPr, the Zr atom has moved 2.9 Å from its place in the rebuilt surface. With 4 OiPr, the Zr atom has moved 2.9 Å from its place in the rebuilt surface. OiPr is isopropoxide. By a learned potential, the surface with 4 OiPr on its Zr atom and 4 F fewer is metastable by about 0.2 eV.", "r²SCAN+rVV10": 0.3, "HSE06-D3(BJ)": 0.22, "rev-vdW-DF2": 0.28, "ωB97M-V": 0.22}, {"member": "acac", "note": "[Zr with 3 acac] + Hacac → [Zr with 4 acac] + HF. It starts from a rebuilt surface, 0.06 eV below the prepared one in r²SCAN+rVV10, in which the Zr atom has 6 F as neighbours. HSE06-D3(BJ), rev-vdW-DF2 and above all RPBE put the prepared surface below the rebuilt one, which shifts their values wherever only one side is rebuilt. With 4 acac, the Zr atom has moved 2.2 Å from its place in the rebuilt surface, and is already partly removed. acac is acetylacetonate. By a learned potential, the surface with 3 acac on its Zr atom and 3 F fewer is metastable by about 0.3 eV. Its own record lists a doubt.", "HSE06-D3(BJ)": 0.46, "rev-vdW-DF2": 0.46, "ωB97M-V": 0.33}, {"member": "hfac", "note": "[Zr with 3 hfac] + Hhfac → [Zr with 4 hfac] + HF. It starts from a rebuilt surface, 0.06 eV below the prepared one in r²SCAN+rVV10, in which the Zr atom has 6 F as neighbours. HSE06-D3(BJ), rev-vdW-DF2 and above all RPBE put the prepared surface below the rebuilt one, which shifts their values wherever only one side is rebuilt. With 3 hfac, 1 of the surface's own F has gone to a new site, and that state's energy includes this, on which the methods can differ much. hfac is hexafluoroacetylacetonate. Its own record lists a doubt.", "r²SCAN+rVV10": 0.43, "HSE06-D3(BJ)": 0.7, "RPBE": 1.89, "ωB97M-V": 0.42}, {"member": "tfac", "note": "[Zr with 3 tfac] + Htfac → [Zr with 4 tfac] + HF. It starts from a rebuilt surface, 0.06 eV below the prepared one in r²SCAN+rVV10, in which the Zr atom has 6 F as neighbours. HSE06-D3(BJ), rev-vdW-DF2 and above all RPBE put the prepared surface below the rebuilt one, which shifts their values wherever only one side is rebuilt. With 3 tfac, 1 of the surface's own F has gone to a new site, and that state's energy includes this, on which the methods can differ much. With 4 tfac, the Zr atom has moved 2.2 Å from its place in the rebuilt surface, and is already partly removed. tfac is trifluoroacetylacetonate. By a learned potential, the surface with 4 tfac on its Zr atom and 4 F fewer is metastable by about 0.2 eV. Its own record lists a doubt.", "r²SCAN+rVV10": 0.33, "HSE06-D3(BJ)": 0.4, "rev-vdW-DF2": 0.46, "RPBE": 1.62, "ωB97M-V": 0.21}]}, {"quantity": "the energy for the atom to leave with its ligands, in eV", "methods_and_checks": ["A model of a step in thermal atomic layer etching. Materials and reagents are varied systematically, so this pair needn't be a known or workable etch. Each value is the energy of its equation's right side less the left, so a large positive one is a very unfavourable step. What isn't in square brackets is a gas. Each gas is the one written molecule, though some would condense or form dimers, as those of Al and Ga do strongly. Plane-wave PAW DFT, with no zero-point terms. Learned potentials proposed the structures, r²SCAN+rVV10 converged them, and any other method is a single point on those. RPBE has no dispersion term, so can put a state that dispersion binds, as it does a large adsorbed molecule, far too high. This sort missed our check against the temperatures at which chlorosilanes and TiCl₄ begin to etch fluoride powders, which tests only an order. Over 17 cases, the energy of an atom's whole removal from one flat face in r²SCAN+rVV10 put 28 of 38 like pairs (74%) in the measured order, where the mark was 75% and chance gives 50%. Those cases rest on seven slabs, and no other ligand or sort of surface was tested. With two or more ligands on the atom, one search alone can miss a far lower form. "], "members": [{"member": "Br", "note": "[Zr with 4 Br] → [vacancy] + ZrBr₄. It starts from a rebuilt surface, 0.06 eV below the prepared one in r²SCAN+rVV10, in which the Zr atom has 6 F as neighbours. HSE06-D3(BJ), rev-vdW-DF2 and above all RPBE put the prepared surface below the rebuilt one, which shifts their values wherever only one side is rebuilt. With 4 Br, 1 of the surface's own F has gone to a new site, and that state's energy includes this, on which the methods can differ much. By a learned potential, the surface with 4 Br on its Zr atom and 4 F fewer is metastable by about 0.3 eV.", "r²SCAN+rVV10": 1.53, "HSE06-D3(BJ)": 1.4}, {"member": "CF₃COO", "note": "[Zr with 4 CF₃COO] → [vacancy] + Zr(CF₃COO)₄. It starts from a rebuilt surface, 0.06 eV below the prepared one in r²SCAN+rVV10, in which the Zr atom has 6 F as neighbours. HSE06-D3(BJ), rev-vdW-DF2 and above all RPBE put the prepared surface below the rebuilt one, which shifts their values wherever only one side is rebuilt.", "r²SCAN+rVV10": 3.66, "HSE06-D3(BJ)": 3.13, "rev-vdW-DF2": 2.76, "RPBE": -0.27, "ωB97M-V": 3.79}, {"member": "CH₃", "note": "[Zr with 4 CH₃] → [vacancy] + Zr(CH₃)₄. It starts from a rebuilt surface, 0.06 eV below the prepared one in r²SCAN+rVV10, in which the Zr atom has 6 F as neighbours. HSE06-D3(BJ), rev-vdW-DF2 and above all RPBE put the prepared surface below the rebuilt one, which shifts their values wherever only one side is rebuilt. With 4 CH₃, a form with a ligand on a neighbouring atom may lie lower. With 4 CH₃, the Zr atom has moved 2.1 Å from its place in the rebuilt surface.", "r²SCAN+rVV10": 1.53, "HSE06-D3(BJ)": 1.31}, {"member": "CH₃COO", "note": "[Zr with 4 CH₃COO] → [vacancy] + Zr(CH₃COO)₄. It starts from a rebuilt surface, 0.06 eV below the prepared one in r²SCAN+rVV10, in which the Zr atom has 6 F as neighbours. HSE06-D3(BJ), rev-vdW-DF2 and above all RPBE put the prepared surface below the rebuilt one, which shifts their values wherever only one side is rebuilt. Its own record lists a doubt.", "r²SCAN+rVV10": 3.8, "HSE06-D3(BJ)": 3.36, "rev-vdW-DF2": 2.93, "RPBE": -0.18, "ωB97M-V": 3.93}, {"member": "Cl", "note": "[Zr with 4 Cl] → [vacancy] + ZrCl₄. It starts from a rebuilt surface, 0.06 eV below the prepared one in r²SCAN+rVV10, in which the Zr atom has 6 F as neighbours. HSE06-D3(BJ), rev-vdW-DF2 and above all RPBE put the prepared surface below the rebuilt one, which shifts their values wherever only one side is rebuilt. With 4 Cl, the Zr atom has moved 2.0 Å from its place in the rebuilt surface. With 4 Cl, a ligand is mainly bonded to a neighbouring Zr atom.", "r²SCAN+rVV10": 1.55, "HSE06-D3(BJ)": 1.33, "rev-vdW-DF2": 1.02}, {"member": "C₂H₅", "note": "[Zr with 4 C₂H₅] → [vacancy] + Zr(C₂H₅)₄. It starts from a rebuilt surface, 0.06 eV below the prepared one in r²SCAN+rVV10, in which the Zr atom has 6 F as neighbours. HSE06-D3(BJ), rev-vdW-DF2 and above all RPBE put the prepared surface below the rebuilt one, which shifts their values wherever only one side is rebuilt. With 4 C₂H₅, a form with a ligand on a neighbouring atom may lie lower. With 4 C₂H₅, the Zr atom has moved 2.1 Å from its place in the rebuilt surface.", "r²SCAN+rVV10": 2.05, "HSE06-D3(BJ)": 1.79, "rev-vdW-DF2": 1.42, "RPBE": -1.0, "ωB97M-V": 2.02}, {"member": "H", "note": "[Zr with 4 H] → [vacancy] + ZrH₄. It starts from a rebuilt surface, 0.06 eV below the prepared one in r²SCAN+rVV10, in which the Zr atom has 6 F as neighbours. HSE06-D3(BJ), rev-vdW-DF2 and above all RPBE put the prepared surface below the rebuilt one, which shifts their values wherever only one side is rebuilt. With 4 H, a form with a ligand on a neighbouring atom may lie lower. With 4 H, 1 H lies under the surface, and no way there was calculated. So that state's energy isn't that of binding on top. With 4 H, the Zr atom has moved 2.8 Å from its place in the rebuilt surface.", "r²SCAN+rVV10": 3.97, "HSE06-D3(BJ)": 3.95, "rev-vdW-DF2": 3.68, "RPBE": 2.59, "ωB97M-V": 3.72}, {"member": "HCOO", "note": "[Zr with 4 HCOO] → [vacancy] + Zr(HCOO)₄. It starts from a rebuilt surface, 0.06 eV below the prepared one in r²SCAN+rVV10, in which the Zr atom has 6 F as neighbours. HSE06-D3(BJ), rev-vdW-DF2 and above all RPBE put the prepared surface below the rebuilt one, which shifts their values wherever only one side is rebuilt.", "r²SCAN+rVV10": 3.66, "HSE06-D3(BJ)": 3.36, "rev-vdW-DF2": 2.93, "RPBE": 0.39, "ωB97M-V": 3.78}, {"member": "I", "note": "[Zr with 4 I] → [vacancy] + ZrI₄. It starts from a rebuilt surface, 0.06 eV below the prepared one in r²SCAN+rVV10, in which the Zr atom has 6 F as neighbours. HSE06-D3(BJ), rev-vdW-DF2 and above all RPBE put the prepared surface below the rebuilt one, which shifts their values wherever only one side is rebuilt. With 4 I, a form with a ligand on a neighbouring atom may lie lower. With 4 I, the Zr atom has moved 3.7 Å from its place in the rebuilt surface, and is already partly removed.", "r²SCAN+rVV10": 1.43, "HSE06-D3(BJ)": 1.51, "rev-vdW-DF2": 0.99, "RPBE": -0.52, "ωB97M-V": 1.57}, {"member": "NH₂", "note": "[Zr with 4 NH₂] → [vacancy] + Zr(NH₂)₄. It starts from a rebuilt surface, 0.06 eV below the prepared one in r²SCAN+rVV10, in which the Zr atom has 6 F as neighbours. HSE06-D3(BJ), rev-vdW-DF2 and above all RPBE put the prepared surface below the rebuilt one, which shifts their values wherever only one side is rebuilt. With 4 NH₂, the Zr atom has moved 2.9 Å from its place in the rebuilt surface. By a learned potential, the surface with 4 NH₂ on its Zr atom and 4 F fewer is metastable by about 0.6 eV.", "r²SCAN+rVV10": 4.24, "HSE06-D3(BJ)": 3.93, "rev-vdW-DF2": 3.54, "RPBE": 1.06, "ωB97M-V": 4.22}, {"member": "NMe₂", "note": "[Zr with 4 NMe₂] → [vacancy] + Zr(NMe₂)₄. It starts from a rebuilt surface, 0.06 eV below the prepared one in r²SCAN+rVV10, in which the Zr atom has 6 F as neighbours. HSE06-D3(BJ), rev-vdW-DF2 and above all RPBE put the prepared surface below the rebuilt one, which shifts their values wherever only one side is rebuilt. With 4 NMe₂, the Zr atom has moved 2.8 Å from its place in the rebuilt surface, and is already partly removed.", "r²SCAN+rVV10": 3.25, "HSE06-D3(BJ)": 2.94, "rev-vdW-DF2": 2.47, "RPBE": -0.43, "ωB97M-V": 3.24}, {"member": "OCH₃", "note": "[Zr with 4 OCH₃] → [vacancy] + Zr(OCH₃)₄. It starts from a rebuilt surface, 0.06 eV below the prepared one in r²SCAN+rVV10, in which the Zr atom has 6 F as neighbours. HSE06-D3(BJ), rev-vdW-DF2 and above all RPBE put the prepared surface below the rebuilt one, which shifts their values wherever only one side is rebuilt. With 4 OCH₃, the Zr atom has moved 2.9 Å from its place in the rebuilt surface.", "r²SCAN+rVV10": 3.43, "HSE06-D3(BJ)": 3.03, "rev-vdW-DF2": 2.77, "RPBE": 0.58, "ωB97M-V": 3.39}, {"member": "OH", "note": "[Zr with 4 OH] → [vacancy] + Zr(OH)₄. It starts from a rebuilt surface, 0.06 eV below the prepared one in r²SCAN+rVV10, in which the Zr atom has 6 F as neighbours. HSE06-D3(BJ), rev-vdW-DF2 and above all RPBE put the prepared surface below the rebuilt one, which shifts their values wherever only one side is rebuilt. With 4 OH, 1 of the surface's own F has gone to a new site, and that state's energy includes this, on which the methods can differ much.", "r²SCAN+rVV10": 3.42, "HSE06-D3(BJ)": 2.84, "rev-vdW-DF2": 2.51, "RPBE": 0.02, "ωB97M-V": 3.39}, {"member": "OiPr", "note": "[Zr with 4 OiPr] → [vacancy] + Zr(OiPr)₄. It starts from a rebuilt surface, 0.06 eV below the prepared one in r²SCAN+rVV10, in which the Zr atom has 6 F as neighbours. HSE06-D3(BJ), rev-vdW-DF2 and above all RPBE put the prepared surface below the rebuilt one, which shifts their values wherever only one side is rebuilt. With 4 OiPr, the Zr atom has moved 2.9 Å from its place in the rebuilt surface. By a learned potential, the surface with 4 OiPr on its Zr atom and 4 F fewer is metastable by about 0.2 eV.", "r²SCAN+rVV10": 3.55, "HSE06-D3(BJ)": 3.07, "rev-vdW-DF2": 2.72, "ωB97M-V": 3.58}, {"member": "acac", "note": "[Zr with 4 acac] → [vacancy] + Zr(acac)₄. It starts from a rebuilt surface, 0.06 eV below the prepared one in r²SCAN+rVV10, in which the Zr atom has 6 F as neighbours. HSE06-D3(BJ), rev-vdW-DF2 and above all RPBE put the prepared surface below the rebuilt one, which shifts their values wherever only one side is rebuilt. With 4 acac, the Zr atom has moved 2.2 Å from its place in the rebuilt surface, and is already partly removed. Its own record lists a doubt.", "r²SCAN+rVV10": 3.28, "HSE06-D3(BJ)": 3.09, "rev-vdW-DF2": 2.51, "ωB97M-V": 3.39}, {"member": "hfac", "note": "[Zr with 4 hfac] → [vacancy] + Zr(hfac)₄. It starts from a rebuilt surface, 0.06 eV below the prepared one in r²SCAN+rVV10, in which the Zr atom has 6 F as neighbours. HSE06-D3(BJ), rev-vdW-DF2 and above all RPBE put the prepared surface below the rebuilt one, which shifts their values wherever only one side is rebuilt. Its own record lists a doubt.", "r²SCAN+rVV10": 2.28, "HSE06-D3(BJ)": 1.36, "rev-vdW-DF2": 1.12, "RPBE": -2.95, "ωB97M-V": 2.24}, {"member": "tfac", "note": "[Zr with 4 tfac] → [vacancy] + Zr(tfac)₄. It starts from a rebuilt surface, 0.06 eV below the prepared one in r²SCAN+rVV10, in which the Zr atom has 6 F as neighbours. HSE06-D3(BJ), rev-vdW-DF2 and above all RPBE put the prepared surface below the rebuilt one, which shifts their values wherever only one side is rebuilt. With 4 tfac, the Zr atom has moved 2.2 Å from its place in the rebuilt surface, and is already partly removed. By a learned potential, the surface with 4 tfac on its Zr atom and 4 F fewer is metastable by about 0.2 eV. Its own record lists a doubt.", "r²SCAN+rVV10": 2.72, "HSE06-D3(BJ)": 2.27, "rev-vdW-DF2": 1.84, "RPBE": -1.81, "ωB97M-V": 2.8}]}, {"quantity": "the energy of the whole removal from this site, in eV", "methods_and_checks": ["A model of a step in thermal atomic layer etching. Materials and reagents are varied systematically, so this pair needn't be a known or workable etch. Each value is the energy of its equation's right side less the left, so a large positive one is a very unfavourable step. What isn't in square brackets is a gas. Each gas is the one written molecule, though some would condense or form dimers, as those of Al and Ga do strongly. Plane-wave PAW DFT, with no zero-point terms. Learned potentials proposed the structures, r²SCAN+rVV10 converged them, and any other method is a single point on those. RPBE has no dispersion term, so can put a state that dispersion binds, as it does a large adsorbed molecule, far too high. This sort missed our check against the temperatures at which chlorosilanes and TiCl₄ begin to etch fluoride powders, which tests only an order. Over 17 cases, the energy of an atom's whole removal from one flat face in r²SCAN+rVV10 put 28 of 38 like pairs (74%) in the measured order, where the mark was 75% and chance gives 50%. Those cases rest on seven slabs, and no other ligand or sort of surface was tested. With two or more ligands on the atom, one search alone can miss a far lower form. "], "members": [{"member": "Br", "note": "[surface] + 4 HBr → [vacancy] + ZrBr₄ + 4 HF. It starts from a rebuilt surface, 0.06 eV below the prepared one in r²SCAN+rVV10, in which the Zr atom has 6 F as neighbours. HSE06-D3(BJ), rev-vdW-DF2 and above all RPBE put the prepared surface below the rebuilt one, which shifts their values wherever only one side is rebuilt.", "r²SCAN+rVV10": 2.79, "HSE06-D3(BJ)": 1.94, "rev-vdW-DF2": 2.06, "RPBE": 0.06, "ωB97M-V": 2.96}, {"member": "CF₃COO", "note": "[surface] + 4 CF₃COOH → [vacancy] + Zr(CF₃COO)₄ + 4 HF. It starts from a rebuilt surface, 0.06 eV below the prepared one in r²SCAN+rVV10, in which the Zr atom has 6 F as neighbours. HSE06-D3(BJ), rev-vdW-DF2 and above all RPBE put the prepared surface below the rebuilt one, which shifts their values wherever only one side is rebuilt.", "r²SCAN+rVV10": 2.85, "HSE06-D3(BJ)": 2.43, "rev-vdW-DF2": 2.24, "ωB97M-V": 2.84}, {"member": "CH₃", "note": "[surface] + 4 CH₄ → [vacancy] + Zr(CH₃)₄ + 4 HF. It starts from a rebuilt surface, 0.06 eV below the prepared one in r²SCAN+rVV10, in which the Zr atom has 6 F as neighbours. HSE06-D3(BJ), rev-vdW-DF2 and above all RPBE put the prepared surface below the rebuilt one, which shifts their values wherever only one side is rebuilt.", "r²SCAN+rVV10": 12.11, "HSE06-D3(BJ)": 11.06, "rev-vdW-DF2": 11.03, "RPBE": 8.9, "ωB97M-V": 11.95}, {"member": "CH₃COO", "note": "[surface] + 4 CH₃COOH → [vacancy] + Zr(CH₃COO)₄ + 4 HF. It starts from a rebuilt surface, 0.06 eV below the prepared one in r²SCAN+rVV10, in which the Zr atom has 6 F as neighbours. HSE06-D3(BJ), rev-vdW-DF2 and above all RPBE put the prepared surface below the rebuilt one, which shifts their values wherever only one side is rebuilt. Its own record lists a doubt.", "r²SCAN+rVV10": 2.47, "HSE06-D3(BJ)": 2.04, "rev-vdW-DF2": 1.87, "ωB97M-V": 2.45}, {"member": "Cl", "note": "[surface] + 4 HCl → [vacancy] + ZrCl₄ + 4 HF. It starts from a rebuilt surface, 0.06 eV below the prepared one in r²SCAN+rVV10, in which the Zr atom has 6 F as neighbours. HSE06-D3(BJ), rev-vdW-DF2 and above all RPBE put the prepared surface below the rebuilt one, which shifts their values wherever only one side is rebuilt.", "r²SCAN+rVV10": 2.89, "HSE06-D3(BJ)": 2.09, "rev-vdW-DF2": 2.1, "RPBE": 0.1, "ωB97M-V": 2.99}, {"member": "C₂H₅", "note": "[surface] + 4 C₂H₆ → [vacancy] + Zr(C₂H₅)₄ + 4 HF. It starts from a rebuilt surface, 0.06 eV below the prepared one in r²SCAN+rVV10, in which the Zr atom has 6 F as neighbours. HSE06-D3(BJ), rev-vdW-DF2 and above all RPBE put the prepared surface below the rebuilt one, which shifts their values wherever only one side is rebuilt.", "r²SCAN+rVV10": 12.39, "HSE06-D3(BJ)": 11.38, "rev-vdW-DF2": 11.3, "RPBE": 9.48, "ωB97M-V": 12.31}, {"member": "H", "note": "[surface] + 4 H₂ → [vacancy] + ZrH₄ + 4 HF. It starts from a rebuilt surface, 0.06 eV below the prepared one in r²SCAN+rVV10, in which the Zr atom has 6 F as neighbours. HSE06-D3(BJ), rev-vdW-DF2 and above all RPBE put the prepared surface below the rebuilt one, which shifts their values wherever only one side is rebuilt.", "r²SCAN+rVV10": 11.79, "HSE06-D3(BJ)": 10.48, "rev-vdW-DF2": 10.77, "RPBE": 8.25, "ωB97M-V": 11.3}, {"member": "HCOO", "note": "[surface] + 4 HCOOH → [vacancy] + Zr(HCOO)₄ + 4 HF. It starts from a rebuilt surface, 0.06 eV below the prepared one in r²SCAN+rVV10, in which the Zr atom has 6 F as neighbours. HSE06-D3(BJ), rev-vdW-DF2 and above all RPBE put the prepared surface below the rebuilt one, which shifts their values wherever only one side is rebuilt.", "r²SCAN+rVV10": 2.83, "HSE06-D3(BJ)": 2.43, "rev-vdW-DF2": 2.25, "ωB97M-V": 2.8}, {"member": "I", "note": "[surface] + 4 HI → [vacancy] + ZrI₄ + 4 HF. It starts from a rebuilt surface, 0.06 eV below the prepared one in r²SCAN+rVV10, in which the Zr atom has 6 F as neighbours. HSE06-D3(BJ), rev-vdW-DF2 and above all RPBE put the prepared surface below the rebuilt one, which shifts their values wherever only one side is rebuilt.", "r²SCAN+rVV10": 3.24, "HSE06-D3(BJ)": 2.28, "rev-vdW-DF2": 2.53, "ωB97M-V": 3.5}, {"member": "NH₂", "note": "[surface] + 4 NH₃ → [vacancy] + Zr(NH₂)₄ + 4 HF. It starts from a rebuilt surface, 0.06 eV below the prepared one in r²SCAN+rVV10, in which the Zr atom has 6 F as neighbours. HSE06-D3(BJ), rev-vdW-DF2 and above all RPBE put the prepared surface below the rebuilt one, which shifts their values wherever only one side is rebuilt.", "r²SCAN+rVV10": 7.39, "HSE06-D3(BJ)": 6.51, "rev-vdW-DF2": 6.34, "ωB97M-V": 7.23}, {"member": "NMe₂", "note": "[surface] + 4 HNMe₂ → [vacancy] + Zr(NMe₂)₄ + 4 HF. It starts from a rebuilt surface, 0.06 eV below the prepared one in r²SCAN+rVV10, in which the Zr atom has 6 F as neighbours. HSE06-D3(BJ), rev-vdW-DF2 and above all RPBE put the prepared surface below the rebuilt one, which shifts their values wherever only one side is rebuilt.", "r²SCAN+rVV10": 7.02, "HSE06-D3(BJ)": 6.17, "rev-vdW-DF2": 5.92, "ωB97M-V": 7.04}, {"member": "OCH₃", "note": "[surface] + 4 CH₃OH → [vacancy] + Zr(OCH₃)₄ + 4 HF. It starts from a rebuilt surface, 0.06 eV below the prepared one in r²SCAN+rVV10, in which the Zr atom has 6 F as neighbours. HSE06-D3(BJ), rev-vdW-DF2 and above all RPBE put the prepared surface below the rebuilt one, which shifts their values wherever only one side is rebuilt.", "r²SCAN+rVV10": 4.03, "HSE06-D3(BJ)": 3.27, "rev-vdW-DF2": 3.02, "ωB97M-V": 3.96}, {"member": "OH", "note": "[surface] + 4 H₂O → [vacancy] + Zr(OH)₄ + 4 HF. It starts from a rebuilt surface, 0.06 eV below the prepared one in r²SCAN+rVV10, in which the Zr atom has 6 F as neighbours. HSE06-D3(BJ), rev-vdW-DF2 and above all RPBE put the prepared surface below the rebuilt one, which shifts their values wherever only one side is rebuilt.", "r²SCAN+rVV10": 4.49, "HSE06-D3(BJ)": 3.77, "ωB97M-V": 4.35}, {"member": "OiPr", "note": "[surface] + 4 iPrOH → [vacancy] + Zr(OiPr)₄ + 4 HF. It starts from a rebuilt surface, 0.06 eV below the prepared one in r²SCAN+rVV10, in which the Zr atom has 6 F as neighbours. HSE06-D3(BJ), rev-vdW-DF2 and above all RPBE put the prepared surface below the rebuilt one, which shifts their values wherever only one side is rebuilt.", "r²SCAN+rVV10": 3.94, "HSE06-D3(BJ)": 3.1, "rev-vdW-DF2": 2.92, "ωB97M-V": 3.83}, {"member": "acac", "note": "[surface] + 4 Hacac → [vacancy] + Zr(acac)₄ + 4 HF. It starts from a rebuilt surface, 0.06 eV below the prepared one in r²SCAN+rVV10, in which the Zr atom has 6 F as neighbours. HSE06-D3(BJ), rev-vdW-DF2 and above all RPBE put the prepared surface below the rebuilt one, which shifts their values wherever only one side is rebuilt. Its own record lists a doubt.", "r²SCAN+rVV10": 2.17, "HSE06-D3(BJ)": 1.71, "rev-vdW-DF2": 1.65, "ωB97M-V": 1.85}, {"member": "hfac", "note": "[surface] + 4 Hhfac → [vacancy] + Zr(hfac)₄ + 4 HF. It starts from a rebuilt surface, 0.06 eV below the prepared one in r²SCAN+rVV10, in which the Zr atom has 6 F as neighbours. HSE06-D3(BJ), rev-vdW-DF2 and above all RPBE put the prepared surface below the rebuilt one, which shifts their values wherever only one side is rebuilt. Its own record lists a doubt.", "r²SCAN+rVV10": 1.49, "HSE06-D3(BJ)": 1.13, "ωB97M-V": 1.32}, {"member": "tfac", "note": "[surface] + 4 Htfac → [vacancy] + Zr(tfac)₄ + 4 HF. It starts from a rebuilt surface, 0.06 eV below the prepared one in r²SCAN+rVV10, in which the Zr atom has 6 F as neighbours. HSE06-D3(BJ), rev-vdW-DF2 and above all RPBE put the prepared surface below the rebuilt one, which shifts their values wherever only one side is rebuilt. Its own record lists a doubt.", "r²SCAN+rVV10": 1.82, "HSE06-D3(BJ)": 1.41, "rev-vdW-DF2": 1.34, "ωB97M-V": 1.5}]}, {"quantity": "the energy of the whole removal from the bulk crystal, in eV", "methods_and_checks": ["A model of a step in thermal atomic layer etching. Materials and reagents are varied systematically, so this pair needn't be a known or workable etch. Each value is the energy of its equation's right side less the left, so a large positive one is a very unfavourable step. What isn't in square brackets is a gas. Each gas is the one written molecule, though some would condense or form dimers, as those of Al and Ga do strongly. Plane-wave PAW DFT, with no zero-point terms. Learned potentials proposed the structures, r²SCAN+rVV10 converged them, and any other method is a single point on those. RPBE has no dispersion term, so can put a state that dispersion binds, as it does a large adsorbed molecule, far too high. This sort missed our check against the temperatures at which chlorosilanes and TiCl₄ begin to etch fluoride powders, which tests only an order. Over 17 cases, the energy of an atom's whole removal from one flat face in r²SCAN+rVV10 put 28 of 38 like pairs (74%) in the measured order, where the mark was 75% and chance gives 50%. Those cases rest on seven slabs, and no other ligand or sort of surface was tested. With two or more ligands on the atom, one search alone can miss a far lower form. "], "members": [{"member": "Br", "note": "[Zr's share of the crystal] + 4 HBr → ZrBr₄ + 4 HF.", "r²SCAN+rVV10": 3.28, "HSE06-D3(BJ)": 2.69, "rev-vdW-DF2": 2.74, "RPBE": 1.31, "ωB97M-V": 3.47}, {"member": "CF₃COO", "note": "[Zr's share of the crystal] + 4 CF₃COOH → Zr(CF₃COO)₄ + 4 HF.", "r²SCAN+rVV10": 3.34, "HSE06-D3(BJ)": 3.18, "rev-vdW-DF2": 2.91, "RPBE": 2.23, "ωB97M-V": 3.34}, {"member": "CH₃", "note": "[Zr's share of the crystal] + 4 CH₄ → Zr(CH₃)₄ + 4 HF.", "r²SCAN+rVV10": 12.6, "HSE06-D3(BJ)": 11.81, "rev-vdW-DF2": 11.71, "RPBE": 10.15, "ωB97M-V": 12.45}, {"member": "CH₃COO", "note": "[Zr's share of the crystal] + 4 CH₃COOH → Zr(CH₃COO)₄ + 4 HF. Its own record lists a doubt.", "r²SCAN+rVV10": 2.97, "HSE06-D3(BJ)": 2.79, "rev-vdW-DF2": 2.55, "RPBE": 1.91, "ωB97M-V": 2.95}, {"member": "Cl", "note": "[Zr's share of the crystal] + 4 HCl → ZrCl₄ + 4 HF.", "r²SCAN+rVV10": 3.38, "HSE06-D3(BJ)": 2.84, "rev-vdW-DF2": 2.78, "RPBE": 1.34, "ωB97M-V": 3.5}, {"member": "C₂H₅", "note": "[Zr's share of the crystal] + 4 C₂H₆ → Zr(C₂H₅)₄ + 4 HF.", "r²SCAN+rVV10": 12.89, "HSE06-D3(BJ)": 12.13, "rev-vdW-DF2": 11.98, "RPBE": 10.73, "ωB97M-V": 12.81}, {"member": "H", "note": "[Zr's share of the crystal] + 4 H₂ → ZrH₄ + 4 HF.", "r²SCAN+rVV10": 12.28, "HSE06-D3(BJ)": 11.23, "rev-vdW-DF2": 11.45, "RPBE": 9.5, "ωB97M-V": 11.8}, {"member": "HCOO", "note": "[Zr's share of the crystal] + 4 HCOOH → Zr(HCOO)₄ + 4 HF.", "r²SCAN+rVV10": 3.32, "HSE06-D3(BJ)": 3.17, "rev-vdW-DF2": 2.93, "RPBE": 2.22, "ωB97M-V": 3.31}, {"member": "I", "note": "[Zr's share of the crystal] + 4 HI → ZrI₄ + 4 HF.", "r²SCAN+rVV10": 3.73, "HSE06-D3(BJ)": 3.02, "rev-vdW-DF2": 3.21, "RPBE": 1.78, "ωB97M-V": 4.0}, {"member": "NH₂", "note": "[Zr's share of the crystal] + 4 NH₃ → Zr(NH₂)₄ + 4 HF.", "r²SCAN+rVV10": 7.89, "HSE06-D3(BJ)": 7.26, "rev-vdW-DF2": 7.01, "RPBE": 5.66, "ωB97M-V": 7.73}, {"member": "NMe₂", "note": "[Zr's share of the crystal] + 4 HNMe₂ → Zr(NMe₂)₄ + 4 HF.", "r²SCAN+rVV10": 7.51, "HSE06-D3(BJ)": 6.92, "rev-vdW-DF2": 6.59, "RPBE": 5.71, "ωB97M-V": 7.55}, {"member": "OCH₃", "note": "[Zr's share of the crystal] + 4 CH₃OH → Zr(OCH₃)₄ + 4 HF.", "r²SCAN+rVV10": 4.53, "HSE06-D3(BJ)": 4.02, "rev-vdW-DF2": 3.7, "RPBE": 2.5}, {"member": "OH", "note": "[Zr's share of the crystal] + 4 H₂O → Zr(OH)₄ + 4 HF.", "r²SCAN+rVV10": 4.98, "HSE06-D3(BJ)": 4.52, "rev-vdW-DF2": 4.19, "RPBE": 2.87, "ωB97M-V": 4.85}, {"member": "OiPr", "note": "[Zr's share of the crystal] + 4 iPrOH → Zr(OiPr)₄ + 4 HF.", "r²SCAN+rVV10": 4.43, "HSE06-D3(BJ)": 3.85, "rev-vdW-DF2": 3.6, "RPBE": 2.59, "ωB97M-V": 4.33}, {"member": "acac", "note": "[Zr's share of the crystal] + 4 Hacac → Zr(acac)₄ + 4 HF. Its own record lists a doubt.", "r²SCAN+rVV10": 2.66, "HSE06-D3(BJ)": 2.46, "rev-vdW-DF2": 2.33, "RPBE": 2.35, "ωB97M-V": 2.35}, {"member": "hfac", "note": "[Zr's share of the crystal] + 4 Hhfac → Zr(hfac)₄ + 4 HF. Its own record lists a doubt.", "r²SCAN+rVV10": 1.99, "HSE06-D3(BJ)": 1.88, "rev-vdW-DF2": 1.69, "RPBE": 1.78, "ωB97M-V": 1.83}, {"member": "tfac", "note": "[Zr's share of the crystal] + 4 Htfac → Zr(tfac)₄ + 4 HF. Its own record lists a doubt.", "r²SCAN+rVV10": 2.31, "HSE06-D3(BJ)": 2.16, "rev-vdW-DF2": 2.02, "RPBE": 2.12, "ωB97M-V": 2.0}]}]}